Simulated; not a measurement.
{"formula": "Tl3LaTe2O9", "space_group": "P6_3/mmc", "property": "relaxed structure and formation energy", "method": {"name": "r²SCAN", "program": "our DFT code", "known_error": "On oxides and halides in our tests, it missed measured formation enthalpies by 0.07 eV per atom and volumes by 1% on average. Its competing phases and elements may have used any of our builds. Put on one zero, their energies agreed within 0.13 meV per atom in nine of ten, but about one magnetic run in fifty ended in another state."}, "notes": ["A learned potential took the relaxation's first steps, and DFT finished it. No distortion of lower symmetry was looked for, except any that an order of spins or orbitals brings, so the crystal may be unstable against one.", "The values with spin–orbit coupling rest on a further run, with no atom moved. All the others leave it out. In our tests on six compounds, our DFT code and VASP differed by 0.01 eV per atom on average in the coupling's effect on the formation energy.", "The hull is built from a list of measured and predicted phases of these elements, in the same method. Most of those were relaxed by a learned potential and then loosely by DFT, which in a few left the potential's cell as it was.", "Without spin–orbit coupling, which lowers free atoms of Tl, Pb, Bi and Po, the cohesive energy is too high.", "A label such as Tl1 counts that element's sites, in the structure's order.", "Our list of phases has no other structure of this formula, so none was compared.", "The gap in r²SCAN is typically 20 to 30% too narrow, by our tests."], "values": {"formation_energy_eV_per_atom": -1.511, "energy_above_hull_meV_per_atom": 17, "cohesive_energy_eV_per_atom": 4.2, "band_gap_eV": 3.03, "gap_is_direct": true, "least_direct_gap_eV": 3.03, "density_g_per_cm3": 7.71, "volume_Å3_per_atom": 16.52, "magnetic_order": "none", "formation_energy_with_spin_orbit_eV_per_atom": -1.464, "band_gap_with_spin_orbit_eV": 2.98, "least_direct_gap_with_spin_orbit_eV": 2.98, "dimensions_of_bonding": 3, "is_polar": false, "nearest_neighbours_Å": {"Te–O": 1.87, "La–O": 2.39, "Tl–O": 2.97}, "neighbours": {"Tl1": "12 O (6 at 3.07 and 6 at 3.11 Å) [TlO₁₂ anticuboctahedron]", "Tl2": "12 O (3 at 2.97, 6 at 3.11 and 3 at 3.44 Å)", "La": "6 O at 2.39 Å [LaO₆ octahedron]", "Te": "6 O (3 at 1.87 and 3 at 2.03 Å) [TeO₆ octahedron, angles 76 to 97°]", "O1": "2 Te at 2.03 Å (89° apart) and 4 Tl (2 at 2.97 and 2 at 3.11 Å)", "O2": "1 Te at 1.87 Å, 1 La at 2.39 Å and 4 Tl (1 at 3.07, 2 at 3.11 and 1 at 3.44 Å)"}, "shortest_distances_of_other_pairs_Å": {"Tl–Te": 3.63, "Tl–La": 3.73}, "lowest_mixture_of_other_formulas": [{"formula": "Tl2TeO4", "space_group": "C2/c", "share_of_atoms": 0.7, "formation_energy_eV_per_atom": -1.008, "structure_is_from": "our own calculations"}, {"formula": "La2TeO6", "space_group": "P2_12_12_1", "share_of_atoms": 0.3, "formation_energy_eV_per_atom": -2.741, "structure_is_from": "the Materials Project"}], "energy_above_that_mixture_meV_per_atom": 17}, "structure": {"cell": {"a": 6.19, "c": 14.94}, "sites": [["Tl", "2b", 0, 0, 0.25], ["Tl", "4f", "1/3", "2/3", 0.1112], ["La", "2a", 0, 0, 0], ["Te", "4f", "1/3", "2/3", 0.6544], ["O", "6h", 0.5316, 0.0632, 0.25], ["O", "12k", 0.1821, 0.3642, 0.5918]], "relaxed_in": "r²SCAN", "before_relaxation": {"source": "a guess, made by putting other elements into another crystal's structure, and relaxing or resizing it with learned potentials", "space_group": "P6_3/mmc", "cell": {"a": 6.171, "c": 15.05}, "sites": [["Tl", "2b", 0, 0, 0.25], ["Tl", "4f", "1/3", "2/3", 0.1124], ["La", "2a", 0, 0, 0], ["Te", "4f", "1/3", "2/3", 0.6545], ["O", "6h", 0.5308, 0.0616, 0.25], ["O", "12k", 0.1814, 0.3628, 0.5923]]}}, "notes_on_the_results": {"notes": ["Through its 12 O, Tl1 shares faces with 6 Tl, 2 La and 6 Te, and corners with 12 Tl. Through its 12 O, Tl2 shares faces with 7 Tl, 3 La and 4 Te, and corners with 9 Tl and 3 Te. Through its 6 O, La shares faces with 8 Tl, and corners with 6 Te. Through its 6 O, Te shares faces with 7 Tl and 1 Te, and corners with 3 Tl and 3 La.", "The formation energy is relative to hcp Tl, double hcp La, trigonal Te and O₂ molecules.", "The relaxed crystal is itself among the listed phases, one built by analogy with a form of K₃LaTe₂O₉.", "No moments survive from a start with parallel spins.", "The band gap is direct, at M."]}, "run_times": {"relaxation_and_ground_state": ["The learned potential PET-MAD, first guess at the structure, which DFT may not use (30 atoms): 12 s on 4 vCPUs (AMD EPYC).", "Our DFT code, r²SCAN single point, 3 runs (30 atoms): from 23 s (32 k-points) to 39 s (32 k-points, spin-polarised) on 4 vCPUs (Intel Xeon), summing to 96 s.", "Our DFT code, r²SCAN relaxation (30 atoms, 32 k-points, 6 steps): 22 s on 16 vCPUs (Intel Xeon).", "Our DFT code, r²SCAN single point with band energies, 3 runs (30 atoms, 32 k-points): from 19 s (bands at 24 k-points) to 20 s (bands at 40 k-points) on 16 vCPUs (Intel Xeon), summing to 58 s.", "Our DFT code, r²SCAN+SOC single point with band energies (30 atoms, 32 k-points, bands at 8 k-points): 38 s on 16 vCPUs (Intel Xeon).", "Together these used 39 vCPU-minutes."]}}